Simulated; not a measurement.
{"formula": "Ca6NbO8", "space_group": "Fm-3m", "property": "Bader charges", "method": {"name": "r²SCAN, with Bader's analysis of the density", "program": "our DFT code", "known_error": "In our tests on over 100 crystals, our DFT code's and VASP's mean charges of an element differed by 0.01 e in the median, and by about 0.3 e at most, in perchlorates, where our DFT code's match a calculation with all the electrons."}, "notes": ["Sites are numbered by element in the order of the structure's list, and are given only where an element's atoms differ by 0.05 e or more.", "A Bader charge is not an oxidation state: in a salt it's usually smaller, and in an alloy it also counts how the atoms share the space.", "Our own script averages the atoms' charges, and gives any maximum of the density on a bond between two like atoms of a non-metal or metalloid to those atoms.", "The remaining notes are on the crystal's structure and ground state.", "r²SCAN can choose the wrong magnetic order, or give one to a crystal that really has none."], "caution": "The crystal's structure or ground state is in some doubt; see the notes after the results.", "structure": {"cell": {"a": 9.494}, "sites": [["Ca", "24d", 0, 0.25, 0.25], ["Nb", "4a", 0, 0, 0], ["O", "8c", 0.25, 0.25, 0.25], ["O", "24e", 0.2199, 0, 0]], "relaxed_in": "r²SCAN", "starting_structure": "a calculated one from the Alexandria database"}, "values": {"mean_charges_e": {"Ca": 1.54, "Nb": 2.4, "O": -1.46}, "charges_of_unlike_sites_e": {"O1": -1.52, "O2": -1.44}, "mean_basin_volumes_Å3": {"Ca": 11.9, "Nb": 10.4, "O": 16.4}}, "ground_state": {"method": "r²SCAN", "program": "our DFT code", "energy_above_hull_meV_per_atom": 53, "magnetic_order": "antiferromagnetic"}, "notes_on_the_results": {"notes": ["The remaining notes are on the crystal's structure and ground state.", "In its magnetic order, a distortion strains the crystal by up to 0.6% and shifts atoms by up to 0.06 Å, which is averaged out in the structure that is given.", "Without a U, the gap in r²SCAN of a compound with moments on an open d shell can be several times too narrow."]}, "run_times": {"this_property": ["Our DFT code, r²SCAN single point with Bader charges (30 atoms, 96 k-points, spin-polarised): 24 s on 16 vCPUs (AMD EPYC)."]}}